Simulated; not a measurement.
{"formula": "CaLa2Au2", "space_group": "P4/mbm", "property": "optical response and colour of a metal", "method": {"name": "r²SCAN", "program": "dft", "known_error": "In our tests on 21 metals, its reflectance near 633 nm missed the measured one by 4 percentage points in the median, but by 19 to 28 in copper, TiN and AuAl₂, and in an earlier test by 38 in VN."}, "notes": ["The spectrum is that of independent particles, without local fields or spin–orbit coupling. The free electrons' damping isn't calculated, but taken as 0.1 eV. The transitions between bands are smeared by 0.1 eV, and their lifetimes, which would smooth peaks and dips, are left out.", "A reflectance is a flat surface's at normal incidence, and the colour is that of its mirror reflection in daylight. They and ε are means over polarisations. The film is free-standing and has that mean ε, and the sunlight is AM1.5G. The sphere is far smaller than the wavelength, and a value for a range is a mean over photon energy.", "r²SCAN puts the filled d bands of Au too high, so any transitions from them begin too low, in a true metal by some tenths of an eV. r²SCAN misplaces the f levels of La, so the transitions from or to them are unreliable.", "The lowest plasmon is taken as the first energy at which ε₁ rises through zero with an ε₂ under 2, or under 5 if that zero is sharp. The strongest peak of energy loss can lie far higher. Over 8 eV ε₁ often grazes zero, so the plasmon can be many eV wide, and another zero could have counted. Its energy hasn't been tested against measurement."], "values": {"unscreened_plasma_energy_of_free_electrons_eV": 2.92, "polarisation_of_plasmon_and_onset": "none, as they are those of the mean ε", "lowest_plasmon_eV": 11.16, "interband_onset_eV": null, "reflectance_percent": {"450 nm": 49, "550 nm": 62, "633 nm": 61, "650 nm": 62}, "permittivity_at_633_nm": {"ε1": -8.3, "ε2": 12}, "interband_ε2": {"0.5 eV": 84, "0.75 eV": 51, "1 eV": 34, "1.25 eV": 25, "1.5 eV": 23, "2 eV": 11, "3 eV": 4.0, "5 eV": 6.8}, "plasmonic_quality_−ε1/ε2_at_633_nm": 0.69, "colour_CIELAB": {"L*": 82, "a*": -2, "b*": 11, "C*": 11}, "sunlight_absorbed_by_an_opaque_piece_percent": 37, "daylight_through_a_10_nm_film_percent": 41, "width_of_hyperbolic_range_eV": 0.0, "absorption_of_a_small_sphere_in_water_um2_per_um3": {"400 to 700 nm": 37, "700 to 1350 nm": 5.7}, "mean_interband_ε2_from_800_to_2500_nm": 40}, "structure": {"cell": {"a": 8.48, "c": 4.03}, "sites": [["Ca", "2a", 0, 0, 0], ["La", "4h", 0.1603, 0.6603, 0.5], ["Au", "4g", 0.3645, 0.8645, 0]], "relaxed_in": "r²SCAN", "starting_structure": "a calculated one from the Open Quantum Materials Database"}, "ground_state": {"method": "r²SCAN", "program": "dft", "energy_above_hull_meV_per_atom": 6, "magnetic_order": "none"}, "notes_on_the_results": {"notes": ["The free electrons' plasma energy is 2.92 eV (2.9 across c and 3.0 along c). The mean ε₁ first rises through zero at 3.30 eV, but with an ε₂ of 3.7 that is too damped to count as a plasmon. With such a loss a zero counts only if its width is under a fifth of its energy, and this one's width is 1.32 eV. The lowest zero that is sharp, or has little loss, is the plasmon at 11.16 eV.", "Up to 8 eV, the mean ε₂ of the transitions between bands has a local peak of 7.7 at 6.0 eV. It is already over 1 at 0.3 eV, the lowest energy that is looked at, so no onset is given. A clear window, in which it stays under 1 just above the plasmon, is looked for only where the plasmon lies under 5 eV.", "At 633 nm, by axis, ε is −5.5 + 11i across c and −14 + 15i along c. Depending on the polarisation, it reflects 57% across c and 71% along c, a contrast of 15 points by the unrounded values.", "Between 0.5 and 5 eV, a small sphere of it in water absorbs with its most prominent peak at 2.97 eV, where its cross-section for each volume is 65 μm² per μm³ and ε is −3.7 + 4.5i for the polarisation that absorbs most. The sphere's plasmon needs ε₁ near −3.5 and a small ε₂.", "From 5.58 eV to 6.08 eV, ε₁ is negative for one polarisation and positive for another, and that is the widest of several such stretches. But to count as hyperbolic it has to be larger in size than ε₂ in both, and no such range is 0.05 eV wide. Within that stretch it comes nearest at 5.93 eV, where ε is 1.0 + 7.8i across c and −1.0 + 7.2i along c."]}, "run_times": {"this_property": ["r²SCAN single point with independent-particle optics (10 atoms, 275 k-points, 209 bands, k·p interpolation between the k-points): 2.4 min on 4 vCPUs (AMD EPYC)."]}}